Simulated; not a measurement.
{"formula": "CaPdAl3", "space_group": "I4mm", "property": "optical response and colour of a metal", "method": {"name": "r²SCAN", "program": "dft", "known_error": "In our tests on 21 metals, its reflectance near 633 nm missed the measured one by 4 percentage points in the median, but by 19 to 28 in copper, TiN and AuAl₂, and in an earlier test by 38 in VN."}, "notes": ["The spectrum is that of independent particles, without local fields or spin–orbit coupling. The free electrons' damping isn't calculated, but taken as 0.1 eV. The transitions between bands are smeared by 0.1 eV, and their lifetimes, which would smooth peaks and dips, are left out.", "A reflectance is a flat surface's at normal incidence, and the colour is that of its mirror reflection in daylight. They and ε are means over polarisations. The film is free-standing and has that mean ε, and the sunlight is AM1.5G. The sphere is far smaller than the wavelength, and a value for a range is a mean over photon energy. The dip is the lowest clear local minimum from 390 to 750 nm, and its place is only rough.", "The lowest plasmon is taken as the first energy at which ε₁ rises through zero with an ε₂ under 2, or under 5 if that zero is sharp. The strongest peak of energy loss can lie far higher. Over 8 eV ε₁ often grazes zero, so the plasmon can be many eV wide, and another zero could have counted. Its energy hasn't been tested against measurement."], "values": {"unscreened_plasma_energy_of_free_electrons_eV": 6.03, "least_unscreened_plasma_energy_over_polarisations_eV": 5.94, "polarisation_of_plasmon_and_onset": "none, as they are those of the mean ε", "lowest_plasmon_eV": 13.3, "interband_onset_eV": null, "reflectance_percent": {"450 nm": 51, "550 nm": 64, "633 nm": 70, "650 nm": 70}, "permittivity_at_633_nm": {"ε1": -13, "ε2": 16}, "dip_in_reflectance": {"wavelength_nm": 500, "reflectance_percent": 48}, "interband_ε2": {"0.5 eV": 38, "0.75 eV": 33, "1 eV": 34, "1.25 eV": 28, "1.5 eV": 24, "2 eV": 14, "3 eV": 11, "5 eV": 4.8}, "plasmonic_quality_−ε1/ε2_at_633_nm": 0.82, "colour_CIELAB": {"L*": 83, "a*": 5, "b*": 11, "C*": 12}, "sunlight_absorbed_by_an_opaque_piece_percent": 32, "daylight_through_a_10_nm_film_percent": 34, "width_of_hyperbolic_range_eV": 0.0, "absorption_of_a_small_sphere_in_water_um2_per_um3": {"400 to 700 nm": 21, "700 to 1350 nm": 4.3}, "mean_interband_ε2_from_800_to_2500_nm": 31}, "structure": {"cell": {"a": 4.217, "c": 11.055}, "sites": [["Ca", "2a", 0, 0, 0], ["Pd", "2a", 0, 0, 0.3795], ["Al", "2a", 0, 0, 0.6035], ["Al", "4b", 0, 0.5, 0.2555]], "relaxed_in": "r²SCAN", "starting_structure": "a calculated one from the Open Quantum Materials Database"}, "ground_state": {"method": "r²SCAN", "program": "dft", "energy_above_hull_meV_per_atom": 64, "magnetic_order": "none"}, "notes_on_the_results": {"notes": ["The free electrons' plasma energy is 6.03 eV (5.9 across c and 6.2 along c). With the transitions between bands, the lowest plasmon lies at 13.30 eV, where the mean ε₁ rises through zero and ε₂, with the free electrons' part, is 0.59.", "Up to 8 eV, the mean ε₂ of the transitions between bands has a local peak of 12 at 2.8 eV. It is already over 1 at 0.3 eV, the lowest energy that is looked at, so no onset is given. A clear window, in which it stays under 1 just above the plasmon, is looked for only where the plasmon lies under 5 eV.", "Between 0.5 and 5 eV, a small sphere of it in water absorbs with its most prominent peak at 2.39 eV, where its cross-section for each volume is 28 μm² per μm³ and ε is −1.5 + 6.9i for the polarisation that absorbs most. By 5 eV that cross-section has risen further, to 111. The sphere's plasmon needs ε₁ near −3.5 and a small ε₂.", "From 2.45 eV to 2.79 eV, ε₁ is negative for one polarisation and positive for another. But to count as hyperbolic it has to be larger in size than ε₂ in both, and no such range is 0.05 eV wide. Within that stretch it comes nearest at 2.56 eV, where ε is −4.3 + 12i across c and 1.5 + 10i along c."]}, "run_times": {"this_property": ["r²SCAN single point with independent-particle optics (5 atoms, 576 k-points, 59 bands, k·p interpolation between the k-points): 32 s on 4 vCPUs (Intel Xeon)."]}}